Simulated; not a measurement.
{"formula": "YIr3P", "space_group": "I4mm", "property": "Bader charges", "method": {"name": "r²SCAN, with Bader's analysis of the density", "program": "our DFT code", "known_error": "In our tests on over 100 crystals, our DFT code's and VASP's mean charges of an element differed by 0.01 e in the median, and by about 0.3 e at most, in perchlorates, where our DFT code's match a calculation with all the electrons."}, "notes": ["Sites are numbered by element in the order of the structure's list, and are given only where an element's atoms differ by 0.05 e or more.", "A Bader charge is not an oxidation state: in a salt it's usually smaller, and in an alloy it also counts how the atoms share the space.", "Our own script averages the atoms' charges, and gives any maximum of the density on a bond between two like atoms of a non-metal or metalloid to those atoms.", "Electrons between the atoms, as in an electride, count as an atom's unless the density has a maximum there.", "The values leave out spin–orbit coupling."], "values": {"mean_charges_e": {"Y": 1.84, "Ir": -0.62, "P": 0.03}, "charges_of_unlike_sites_e": {"Ir1": -0.9, "Ir2": -0.48}, "mean_basin_volumes_Å3": {"Y": 13.7, "Ir": 18.9, "P": 12.5}}, "structure": {"cell": {"a": 3.961, "c": 10.559}, "sites": [["Y", "2a", 0, 0, 0], ["Ir", "2a", 0, 0, 0.4148], ["Ir", "4b", 0, 0.5, 0.2415], ["P", "2a", 0, 0, 0.6245]], "relaxed_in": "r²SCAN", "starting_structure": "a calculated one from the Alexandria database"}, "ground_state": {"method": "r²SCAN", "program": "our DFT code", "energy_above_hull_meV_per_atom": 0, "magnetic_order": "none"}, "run_times": {"this_property": ["Our DFT code, r²SCAN single point with Bader charges (5 atoms, 1,125 k-points): 24 s on 4 vCPUs (AMD EPYC)."]}}